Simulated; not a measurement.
{"conductor": "Al3Sc (L12)", "space_group": "Pm-3m (221)", "shape": "a free-standing (111) film", "atoms_in_the_bare_cut's_repeat": "Al3Sc", "nominal_thickness_nm_at_r²SCAN's_lattice": 0.24, "series": ["The (111) films of Al3Sc (L12)"], "about": "The ballistic conductance counts the channels that are open along the current, with the atoms at rest. It's the most that this perfect periodic structure could pass, with ideal contacts, and isn't a resistivity: a real line conducts far less once it's longer than a mean free path, and roughness can scatter its surface's states most.", "method": "Plane-wave PAW DFT in VASP, in r²SCAN, PBEsol and RPBE, at 450 eV, with the datasets Al and Sc_sv, about 15 Å of vacuum and no dipole correction. The structure is r²SCAN's, and in PBEsol and RPBE it's scaled evenly to that method's own bulk volume, without being relaxed again. The self-consistent run, which gives the work function, has a Gaussian smearing of 0.06 eV, and k-points that span 60 Å or more. In its fixed potential we took the bands and their slopes at 294 k-points in r²SCAN, on a mesh that is 3 times as fine near the Fermi level. Our own script then continued each level linearly across its cell of that mesh, found the chemical potential at 300 K, and averaged the number of open channels over the electrons' energies. The bulk's values are calculated likewise, along the same direction. The nominal thickness is that of a layer that holds the conductor's atoms at the bulk's mean volume for an atom. The excess energy is at 0 K, over as much of the bulk crystal as its atoms make. 1 fΩ m² is 10⁻¹⁵ Ω m², and one quantum is 77.5 µS.", "structure_found_by": "It's a flat cut through the crystal. It keeps r²SCAN's bulk lattice along its plane, in the shortest repeat. PBEsol relaxed all its atoms, both as cut and from a shaken start with no symmetry. The shaken one ended no lower, to within 4 meV, so r²SCAN then relaxed the other. Longer repeats and other packings weren't searched, so it needn't be the lowest form, and a real film might reconstruct or break up. r²SCAN's relaxation has 0.1 eV of smearing, and k-points that span 40 Å or more. With those it also tried a start with parallel moments. No moment of 0.1 μB stayed that lowers the cell by 3 meV, so the final runs start with no spin.", "tests": "Our sums gave free electrons' exact conductance within 1% in one, two and three dimensions, but they can miscount at a node or a small gap, usually upwards, unless the mesh there is very fine. Several metals' bulk conductances are within about 1% of those that a second code, our DFT code, gave by another method, and CoSi's and CuAl2's within 3%. A finer mesh moved most tested bulks' by at most about 1%. In seven films, of Cu, Ru, Mo, NiAl, MoP, CoSi and NbAs, a cutoff of 600 eV, 5 Å more vacuum, denser k-points or a finer mesh for the bands moved r²SCAN's conductance by at most 1.1%, its excess energy by 0.4% and its work function by 0.03 eV (0.7%). ", "lab_check": "The conductance hasn't been checked against measurements. The work functions missed our check, on 24 clean faces of ten elements, in films of 1.5 nm or more, against Derry, Kern and Worth's recommended values (as arXiv:1902.07811 quotes them). On average r²SCAN's were 0.28 eV (5.9%) off, PBEsol's 0.20 eV (4.2%) and RPBE's 0.41 eV (8.7%), mostly too low, where our mark was 5%. Their changes between faces were 38 to 43% off, against a mark of 35%, though about 89% had the right sign.", "results": {"r²SCAN": {"ballistic_conductance_along": {"[10-1]": {"in_quanta_of_2e2_over_h_per_nm_of_width": 2.44, "per_area_of_the_cross_section_per_fOhm_m2": 0.8, "the_bulk's_per_fOhm_m2": 0.571, "over_the_bulk's": 1.4, "quanta_with_the_chemical_potential_shifted_by_eV": {"-0.2": 3.78, "-0.1": 3.06, "+0.1": 1.71, "+0.2": 1.59}, "conductivity_over_the_bulk's_if_all_states_had_one_lifetime": 0.908}, "[1-21]": {"in_quanta_of_2e2_over_h_per_nm_of_width": 2.37, "per_area_of_the_cross_section_per_fOhm_m2": 0.779, "the_bulk's_per_fOhm_m2": 0.562, "over_the_bulk's": 1.38, "quanta_with_the_chemical_potential_shifted_by_eV": {"-0.2": 3.64, "-0.1": 2.97, "+0.1": 1.65, "+0.2": 1.53}, "conductivity_over_the_bulk's_if_all_states_had_one_lifetime": 0.908}}, "density_of_states_at_the_chemical_potential_per_eV_and_atom_of_the_conductor": 0.854, "the_bulk's_density_of_states": 0.291, "work_function_eV": 4.27, "excess_energy_eV_per_atom": 1.136, "excess_energy_per_nominal_surface_J_m2": 1.26}, "PBEsol": {"lengths_scaled_by": 0.9967, "ballistic_conductance_along": {"[10-1]": {"in_quanta_of_2e2_over_h_per_nm_of_width": 2.54, "per_area_of_the_cross_section_per_fOhm_m2": 0.837, "the_bulk's_per_fOhm_m2": 0.576, "over_the_bulk's": 1.45, "quanta_with_the_chemical_potential_shifted_by_eV": {"-0.2": 3.86, "-0.1": 3.16, "+0.1": 1.74, "+0.2": 1.73}, "conductivity_over_the_bulk's_if_all_states_had_one_lifetime": 0.886}, "[1-21]": {"in_quanta_of_2e2_over_h_per_nm_of_width": 2.47, "per_area_of_the_cross_section_per_fOhm_m2": 0.815, "the_bulk's_per_fOhm_m2": 0.567, "over_the_bulk's": 1.44, "quanta_with_the_chemical_potential_shifted_by_eV": {"-0.2": 3.76, "-0.1": 3.08, "+0.1": 1.67, "+0.2": 1.67}, "conductivity_over_the_bulk's_if_all_states_had_one_lifetime": 0.886}}, "density_of_states_at_the_chemical_potential_per_eV_and_atom_of_the_conductor": 1.02, "the_bulk's_density_of_states": 0.31, "work_function_eV": 4.24, "excess_energy_eV_per_atom": 1.188, "excess_energy_per_nominal_surface_J_m2": 1.32}, "RPBE": {"lengths_scaled_by": 1.0122, "ballistic_conductance_along": {"[10-1]": {"in_quanta_of_2e2_over_h_per_nm_of_width": 2.41, "per_area_of_the_cross_section_per_fOhm_m2": 0.782, "the_bulk's_per_fOhm_m2": 0.562, "over_the_bulk's": 1.39, "quanta_with_the_chemical_potential_shifted_by_eV": {"-0.2": 3.98, "-0.1": 3.21, "+0.1": 1.62, "+0.2": 1.59}, "conductivity_over_the_bulk's_if_all_states_had_one_lifetime": 0.905}, "[1-21]": {"in_quanta_of_2e2_over_h_per_nm_of_width": 2.34, "per_area_of_the_cross_section_per_fOhm_m2": 0.759, "the_bulk's_per_fOhm_m2": 0.556, "over_the_bulk's": 1.36, "quanta_with_the_chemical_potential_shifted_by_eV": {"-0.2": 3.84, "-0.1": 3.11, "+0.1": 1.56, "+0.2": 1.54}, "conductivity_over_the_bulk's_if_all_states_had_one_lifetime": 0.905}}, "density_of_states_at_the_chemical_potential_per_eV_and_atom_of_the_conductor": 0.94, "the_bulk's_density_of_states": 0.328, "work_function_eV": 4.11, "excess_energy_eV_per_atom": 0.979, "excess_energy_per_nominal_surface_J_m2": 1.06}}, "agreement_on_the_conductance_per_area": {"[10-1]": {"range_across_methods_as_percent_of_their_mean": 7, "it_is": "above the bulk's in every method"}, "[1-21]": {"range_across_methods_as_percent_of_their_mean": 7, "it_is": "above the bulk's in every method"}}, "inside_the_film": {"about": "In r²SCAN. The shares of the conductance along [10-1] weigh each state by its projections on the atoms' spheres, which favour d orbitals.", "layers": 1, "percent_of_the_conductance_by_layer_from_the_top": [["Al3Sc", 100.0]]}, "structure_in_r²SCAN": {"repeat_A": [[5.7793, 0.0, 0.0], [2.8897, 5.0051, 0.0]], "currents'_directions": {"[10-1]": [1.0, 0.0, 0.0], "[1-21]": [0.0, -1.0, 0.0]}, "atoms_A": [["Al", 4.334, 2.503, 7.5], ["Al", 2.89, 0.0, 7.5], ["Al", 1.445, 2.503, 7.5], ["Sc", 0.0, 0.0, 7.5]]}, "run_times": ["r²SCAN relaxation of a bulk crystal, in VASP (4 atoms): 21 s on 16 vCPUs (AMD EPYC).", "r²SCAN bands of a bulk crystal, in VASP (4 atoms): 249 s on 32 vCPUs (Intel Xeon).", "PBEsol relaxation of a bulk crystal, in VASP, 2 runs (4 atoms): 11 to 19 s each on 16 vCPUs (AMD EPYC).", "PBEsol bands of a bulk crystal, in VASP (4 atoms): 132 s on 32 vCPUs (AMD EPYC).", "RPBE relaxation of a bulk crystal, in VASP, 2 runs (4 atoms): 11 to 17 s each on 16 vCPUs (AMD EPYC).", "RPBE bands of a bulk crystal, in VASP (4 atoms): 50 s on 32 vCPUs (AMD EPYC).", "PBEsol relaxation of a film, in VASP, 2 runs (4 atoms): 18 to 76 s each on 16 vCPUs (AMD EPYC).", "r²SCAN relaxation of a film, in VASP (4 atoms): 50 s on 16 vCPUs (AMD EPYC).", "r²SCAN single point of a film, in VASP (4 atoms): 99 s on 16 vCPUs (AMD EPYC).", "r²SCAN bands of a film, in VASP (4 atoms): 852 s on 16 vCPUs (AMD EPYC).", "r²SCAN single point of a bulk crystal, in VASP (4 atoms): 198 s on 16 vCPUs (AMD EPYC).", "PBEsol bands of a film, in VASP (4 atoms): 414 s on 16 vCPUs (Intel Xeon).", "PBEsol single point of a bulk crystal, in VASP (4 atoms): 56 s on 16 vCPUs (AMD EPYC).", "RPBE bands of a film, in VASP (4 atoms): 348 s on 16 vCPUs (AMD EPYC).", "RPBE single point of a bulk crystal, in VASP (4 atoms): 57 s on 16 vCPUs (Intel Xeon)."]}